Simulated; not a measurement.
{"formula": "As2O5", "space_group": "P4_12_12", "property": "point defect", "of": {"defect": "N on O's site", "site": ["O", "8b", 0.0244, 0.7552, 0.6742]}, "method": {"name": "HSE06 supercell at one k-point, with the atoms held where r²SCAN left them after a search in PBEsol, and corrected for its size", "program": "VASP 6.6.1, with our DFT code for the band gap and the permittivities, and pydefect 0.10.1 for the correction"}, "notes": ["Only the nearest neighbours are listed, so longer bonds may be left out.", "The remaining notes are on the crystal's structure and ground state.", "A measured crystal that otherwise matches it is reported with a distortion to a lower symmetry, which the calculated one lacks.", "The gap in r²SCAN is typically 20 to 30% too narrow, by our tests."], "caution": "Some of these results are doubtful; see the notes after them.", "structure": {"cell": {"a": 8.609, "c": 4.634}, "sites": [["As", "4a", 0.0978, 0.0978, 0], ["As", "4a", 0.7159, 0.7159, 0], ["O", "4a", 0.4444, 0.4444, 0], ["O", "8b", 0.0244, 0.7552, 0.6742], ["O", "8b", 0.1554, 0.264, 0.7692]], "relaxed_in": "r²SCAN", "starting_structure": "a measured one from the Crystallography Open Database"}, "values": {"host_band_gap_eV": 3.69, "stable_charges": null, "transition_levels": [{"charges": "+3/+2", "above_valence_band_eV": 1.55, "below_conduction_band_eV": 2.14}, {"charges": "+2/0", "above_valence_band_eV": null, "below_conduction_band_eV": null}, {"charges": "0/-1", "above_valence_band_eV": 2.29, "below_conduction_band_eV": 1.39}]}, "ground_state": {"method": "r²SCAN", "program": "our DFT code", "energy_above_hull_meV_per_atom": 0, "magnetic_order": "none"}, "notes_on_the_results": {"notes": ["Charges from +3 to −1 were calculated, in a supercell of 84 atoms whose images lie 9.8 Å apart. There, at one mean-value k-point, away from Γ, VASP relaxed 22 defect structures with PBEsol, and then, with r²SCAN, the best at each charge that the defect held. A relaxation stops, often at its first step in the second functional, once it is predicted to gain under 4 meV more in the first or 8 meV in the second, and that gain is counted. One that runs out of steps may have up to 50 meV left. The size correction (after Kumagai and Oba) uses a static permittivity of 8.1 to 10.7 by axis. Of three sites it is on the one that is lowest at a charge of −1, by 0.19 and 0.53 eV in PBEsol. Its other charges were started only there, and on another site its levels may differ.", "VASP then ran HSE06 on five of the defect's structures and on the perfect cell, with the atoms held. Those are the states that were stable in r²SCAN or might become so, and the hybrid hasn't tested any other charge. The valence-band top is the perfect cell's highest level, moved by r²SCAN's step from its k-point to the true top, and the gap of 3.7 eV is HSE06's by our DFT code.", "At a charge of +1 it was run only without spin, between two states that have spin. So a lower state there may have been missed, and the level that skips it isn't settled.", "As the Fermi level rises through the gap, the defect's charge seems to go from +3 to +2, then 0, then −1. (+3/+2) lies 1.55 eV above the valence-band top and 2.14 eV below the conduction-band bottom. (+2/0) isn't settled, and came out 1.55 eV above the valence-band top and 2.14 eV below the conduction-band bottom. It takes more than one electron at once, but there the charge +1 lies 0.09 eV higher, so near that a negative U isn't shown. (0/−1) lies 2.29 eV above the valence-band top and 1.39 eV below the conduction-band bottom.", "Counting from the valence-band top, the study from r²SCAN's energies, in the same gap, has (+3/+2) at 1.35 eV; (+2/0) at 1.59 eV; (0/−1) at 2.34 eV.", "At a charge of −1, it has 2 As at 1.71 to 1.79 Å, where O had 2 As at 1.70 to 1.83 Å. At a charge of 0, with one unpaired electron and 84% of the atoms' spin on one N, it has 2 As at 1.81 to 1.89 Å, where O had 2 As at 1.70 to 1.83 Å. At a charge of +2, with one unpaired electron and 84% of the atoms' spin on three O, one N and one As, it has 1 O at 1.12 Å, where O had 2 As at 1.70 to 1.83 Å (of which 2 As are now 2.64 to 2.81 Å away), and lies 1.7 Å off the site, and one O atom has moved 1.8 Å off its site. At a charge of +3, it has 1 O at 1.17 Å, where O had 2 As at 1.70 to 1.83 Å (of which 2 As are now 2.02 to 2.09 Å away), and lies 0.4 Å off the site, and one O atom has moved 2.1 Å off its site.", "At a charge of +1, HSE06 leaves a force of 1.0 eV/Å, net of any in the perfect cell, on an atom of a localised state that misses being stable by 0.09 eV, so that state might gain up to some tenths of an eV by relaxing.", "HSE06 often makes so wide a gap too narrow, by a few tenths of an eV or, in the widest, by over 2 eV, so levels may lie further from one edge or both than is given, and one just inside the true gap may be missed."], "on_the_method": {"known_error": "Only two deep acceptors' levels were checked, which were 0.06 and 0.13 eV deeper than measured."}}, "run_times": {"this_property": ["Our DFT code, r²SCAN single point (28 atoms, 24 k-points): 13 s on 4 vCPUs (AMD EPYC).", "Our DFT code, HSE06 single point (28 atoms, 45 k-points): 75 s on 16 vCPUs (AMD EPYC).", "Our DFT code, r²SCAN single point with band energies (28 atoms, 64 k-points, bands at 4 k-points): 26 s on 4 vCPUs (AMD EPYC).", "Our DFT code, r²SCAN DFPT Γ-point phonons, permittivity and Born charges with their ground state (28 atoms, 54 k-points, further k-points of its own for the field's response): 1.9 min on 16 vCPUs (AMD EPYC).", "pydefect, finite-size charge corrections, 28 runs: 2 to 3 s each on 4 vCPUs, summing to 62 s.", "Its runs, timed or not, include those on the perfect crystal, and the semilocal search for the defect's structures."]}}